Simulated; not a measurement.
{"subject": "Segregation of H as an interstitial to the (131) twin boundary of TiSi2 (C54)", "series": ["Guests as interstitials at the (131) twin boundary of TiSi2 (C54), in which the guest changes", "H as an interstitial at the grain boundaries of TiSi2 (C54), in which the boundary changes"], "method": "Plane-wave PAW r²SCAN, at a cutoff of 510 eV, with no spin–orbit coupling, zero-point energy or entropy. The periodic cell has 144 sites and one guest for every 0.73 nm² of the boundary, 8.3 Å from its images. Its size is fixed, and its second boundary, whose atoms are held, is 13.7 Å away. The learned potential PET-MAD proposed forms at the boundary from 66 starts. r²SCAN relaxed 6 of those forms, mostly the likeliest to be lowest. The perfect crystal, in a cell of 96 sites, was searched likewise. Throughout, the perfect crystal included, the guest is an added atom. It may prefer another sort of site, which isn't compared here. A guest beside a vacancy wasn't tried, and a large one may lie lower there. Relaxations ran to 0.015 eV/Å, looser than the program's default, on 5 k-points with a Gaussian smearing of 0.25 eV. Each energy is a single point on 27 k-points, at a smearing of 0.15 eV, with a search for lower electronic states, extrapolated to no smearing. In those the program solves a few k-points and interpolates to the rest, which isn't its default, and the search's trials take a coarser mesh. The other cells' meshes are about as dense. The other methods are such single points on r²SCAN's lowest structures, scaled to their own volume of TiSi2: PBEsol (480 eV, lengths × 0.996) and RPBE (480 eV, lengths × 1.0114). Neighbours are an element's atoms up to 1.25 times as far as its nearest. A segregation energy is a form's energy less that of the guest's lowest form in the perfect crystal, so a negative one means that the boundary binds it. Whether the guest would dissolve or precipitate isn't tested.", "known_errors": "In our tests on 6 cases in conducting compounds, twice the area moved the lowest segregation energy by 0.03 eV on average (3% of the mean size, and at most 0.05 eV), and the change in the work of separation by 0.02 eV on average (2% of the mean size, and at most 0.03 eV). Harder searches on other potentials found a form over 0.05 eV lower, in the bulk or at the boundary, in 1 of 20 random cases, and on the faces in 1 of 20. The wider cells were of NiAl, RuAl and TiN, the searches were in those, ZrN and TaN, and neither had a silicide or an antisite. An added guest in a conducting compound has many forms. ", "lab_check": "Too few measurements could be compared to pass or fail our segregation energies in conducting compounds. Against the only one, a loosely measured free energy in NiAl, r²SCAN bound the guest too strongly, by 438% of the measured size.", "clean_boundary": {"method": "r²SCAN", "crystal": "C54", "disorientation_deg": 66.71, "energy_J_m2": 0.543, "excess_volume_A": -0.03, "work_of_separation_J_m2": 3.09, "roomiest_hole_radius_A": 1.89, "roomiest_hole_radius_in_the_bulk_A": 1.74, "repeat_in_coincidence_cells": 1, "found_by": "A search of 1,175 trials on interatomic potentials, ranked by the learned PET-MAD, varied the grains' slide, the boundary's number of atoms and its repeat, at the crystal's composition. r²SCAN relaxed the lowest candidates, and this is the lowest of those that ended soundly, or the simplest that ties with it."}, "in_the_perfect_crystal": [{"form": "interstitial", "r²SCAN": {"nearest_site_of_the_clean_cell_A": 1.62, "guest_to_neighbours_A": {"Si": [1.79, 1.82], "Ti": [1.82, 1.85]}, "guest_Voronoi_volume_A3": 8.0, "largest_move_of_the_host_A": 0.18, "guest_Bader_charge_e": -0.68}}], "at_the_boundary": [{"form": "interstitial, 0.3 Å from the plane", "such_places_per_nm2": 2.74, "r²SCAN": {"nearest_site_of_the_clean_cell_A": 1.89, "guest_to_neighbours_A": {"Ti": [1.87, 1.88, 1.91], "Si": [2.03, 2.29, 2.36, 2.41]}, "guest_Voronoi_volume_A3": 8.3, "largest_move_of_the_host_A": 0.15, "guest_Bader_charge_e": -0.54, "segregation_energy_eV": -0.27}}, {"form": "interstitial, on the plane", "such_places_per_nm2": 2.74, "r²SCAN": {"nearest_site_of_the_clean_cell_A": 1.54, "guest_to_neighbours_A": {"Si": [1.7, 2.05], "Ti": [1.85, 1.85]}, "guest_Voronoi_volume_A3": 8.5, "largest_move_of_the_host_A": 0.18, "guest_Bader_charge_e": -0.67, "segregation_energy_eV": -0.12}}, {"form": "interstitial, 0.3 Å from the plane", "such_places_per_nm2": 2.74, "r²SCAN": {"nearest_site_of_the_clean_cell_A": 1.66, "guest_to_neighbours_A": {"Si": [1.8, 1.8], "Ti": [1.92, 2.01]}, "guest_Voronoi_volume_A3": 8.9, "largest_move_of_the_host_A": 0.18, "guest_Bader_charge_e": -0.62, "segregation_energy_eV": -0.02}}, {"form": "interstitial, 3.1 Å from the plane", "such_places_per_nm2": 2.74, "r²SCAN": {"nearest_site_of_the_clean_cell_A": 1.64, "guest_to_neighbours_A": {"Si": [1.82, 1.89], "Ti": [1.82, 1.83]}, "guest_Voronoi_volume_A3": 8.2, "largest_move_of_the_host_A": 0.19, "guest_Bader_charge_e": -0.62, "segregation_energy_eV": 0.08}}, {"form": "interstitial, 1.8 Å from the plane", "such_places_per_nm2": 2.74, "r²SCAN": {"nearest_site_of_the_clean_cell_A": 1.62, "guest_to_neighbours_A": {"Si": [1.77, 1.86], "Ti": [1.82, 1.82]}, "guest_Voronoi_volume_A3": 7.9, "largest_move_of_the_host_A": 0.14, "guest_Bader_charge_e": -0.7, "segregation_energy_eV": 0.13}}, {"form": "interstitial, 2.4 Å from the plane", "such_places_per_nm2": 2.74, "r²SCAN": {"nearest_site_of_the_clean_cell_A": 1.66, "guest_to_neighbours_A": {"Si": [1.82, 1.82], "Ti": [1.83, 1.84]}, "guest_Voronoi_volume_A3": 8.0, "largest_move_of_the_host_A": 0.16, "guest_Bader_charge_e": -0.66, "segregation_energy_eV": 0.16}}], "lowest_form": {"segregation_energy_eV": {"r²SCAN": -0.27, "PBEsol": -0.31, "RPBE": -0.27}, "agreement": "The methods agree on the sign. In r²SCAN, PBEsol and RPBE the boundary binds the guest. They span 0.04 eV, or 13% of the largest."}, "cohesion": {"method": "The cell is parted at the weakest cut that was found for the clean boundary (others may be as weak) by 13 Å of vacuum, with a dipole correction, and relaxed. The change in the work of separation is the guest's energy on the faces less that in its lowest form at the boundary (Rice and Wang's measure), so a positive one strengthens it and a negative one embrittles it. This is ideal brittle parting, with no plasticity, and it matters only as far as the guest gathers there. r²SCAN relaxed 8 of the potential's forms on the faces.", "lab_check": "Too few measurements could be compared to pass or fail our changes to cohesion in conducting compounds. r²SCAN had the right sign for 0 of 2 guests that mechanical tests find to strengthen NiAl's boundaries, or for 2 of 2 with the guest left where the cut finds it. No other compound was checked.", "with_the_guest_in_its_lowest_form_on_or_just_under_either_face": {"form": "added, 0.9 Å beyond the outermost plane of a face that ends in Si and Ti", "r²SCAN": {"guest_to_neighbours_A": {"Ti": [1.87, 1.9], "Si": [2.35, 2.75]}, "largest_move_of_the_host_A": 0.16, "guest_Bader_charge_e": -0.54, "change_in_work_function_eV": 0.07, "segregation_energy_eV": -0.77}, "change_in_work_of_separation_eV_per_guest": {"r²SCAN": -0.5, "PBEsol": -0.38, "RPBE": -0.48}, "at_this_coverage": {"r²SCAN": {"J_m2": -0.11, "percent_of_the_clean_work": -3.5}}, "agreement": "The methods agree on the sign. In r²SCAN, PBEsol and RPBE it lowers the work of separation of the boundary. They span 0.12 eV, or 24% of the largest."}, "with_the_guest_left_where_that_cut_finds_it": "the same form"}, "structure": {"about": "The lowest form at the boundary, relaxed in r²SCAN, in Å, from the guest outwards. The boundary is normal to z.", "cell": [[6.264, 7.484, 0.0], [-3.506, 7.484, 0.0], [0.0, 0.0, 27.433]], "atoms": "H 0.00 0.00 0.00; Ti 0.88 1.52 0.66; Ti -1.47 0.45 -1.07; Ti -0.45 -1.38 1.24; Si 0.99 0.12 -1.77; Si 1.99 -0.90 0.69; Si -0.26 -1.96 -1.29; Si -1.57 1.14 1.42; Si -0.23 2.64 -1.50; Si -2.91 -0.85 0.67; Si 0.84 0.00 3.00; Ti 3.38 0.44 -1.09; Ti 2.17 -2.38 -1.55; Si 3.34 1.10 1.38; Si 2.25 2.82 -1.17; Si -1.60 -0.33 3.50; Si -1.52 -1.09 -3.41; Si -0.29 2.56 2.95; Ti -2.71 -2.41 -1.55; Si -1.69 -3.56 0.71; Si -0.32 3.94 0.71; Si 0.71 -3.77 1.21; Ti -0.21 1.05 -3.95; Si -3.92 0.13 -1.62; Si 0.93 -1.44 -3.93; Si 2.24 1.46 -3.37; Ti 2.04 -2.47 2.90; Si 2.08 3.73 1.17; Si -2.65 1.43 -3.34; Si -0.40 -2.87 3.57; Ti 2.15 2.13 3.49; Ti -2.84 -2.47 2.89; Si 3.29 -0.33 3.50; Si 0.87 -4.66 -1.17; Ti -0.32 -3.59 -3.32; Si 3.37 -1.08 -3.41; Ti -2.74 2.13 3.52; Si -4.04 0.00 3.00; Ti 1.06 3.91 -3.31; Si -1.60 -4.87 -1.50; Ti -0.31 0.99 5.25; Si -1.37 3.53 -3.93; Si 0.87 -1.49 5.23; Si -3.95 -1.43 -3.90; Si 1.12 5.56 -1.28; Si 0.99 4.62 3.56; Si -1.67 -4.93 2.93; Ti -0.49 -5.95 0.67; Ti 2.23 -0.08 -5.64; Si -2.75 -3.94 -3.93; Ti -2.66 -0.08 -5.63; Si 2.14 0.60 5.83; Si 1.06 2.40 -5.67; Si -0.21 -0.48 -6.26; Ti -1.57 -1.88 5.80; Ti 0.95 6.11 1.23; Si -1.48 -2.56 -5.60; Si -2.75 0.60 5.84; Si -1.48 3.47 5.28; Si 0.97 3.13 5.77; Si -1.38 2.06 -6.17; Si -4.01 -1.49 5.23; Ti 0.97 -2.95 -6.20; Si -2.86 -4.02 5.27; Si -0.41 -4.35 5.78; Si 3.51 2.06 -6.17; Si -0.10 4.92 -5.60; Si -0.30 -0.53 7.56; Si -0.32 -5.08 -5.67; Ti -1.59 -6.43 -3.94; Si -1.47 2.01 7.48; Si 1.06 0.92 -7.90; Ti 2.35 4.53 -6.20; Ti -0.19 5.61 5.80; Ti 0.86 -3.01 7.53; Ti 0.98 1.61 8.09; Si 2.14 -0.88 8.06; Si 2.23 -1.61 -7.96; Si 3.42 2.01 7.47; Ti -1.68 -6.50 5.25; Si -2.65 -1.61 -7.96; Si -2.74 -0.88 8.06; Ti -1.38 0.54 -8.47; Ti -0.11 3.40 -7.93; Si -0.20 -1.95 -8.45; Si -3.82 0.92 -7.89; Si -1.58 -3.40 8.13; Ti 2.24 4.48 7.53; Ti -1.49 -4.08 -7.93; Si -0.20 4.09 8.13; Ti 3.51 0.54 -8.47; Si 2.33 3.01 -8.50; Si 1.17 7.00 -6.25; Si 0.95 -4.48 -8.50; Ti -1.47 0.48 9.79; Si -0.31 -2.00 9.79; Ti -0.40 -5.88 8.09; Si 1.18 5.54 -8.45; Ti 1.06 -0.61 -10.23; Si 1.07 6.95 7.56; Ti 3.41 0.48 9.79; Si -0.09 1.85 -10.23; Si 0.97 0.09 10.38; Si 2.26 2.96 9.82; Si -0.17 2.61 10.32; Si 0.88 -4.52 9.82; Si 2.22 -3.10 -10.17; Ti 2.14 -2.38 10.41; Si -1.40 -1.04 -10.79; Ti -3.83 -0.61 -10.23; Si -2.67 -3.10 -10.17; Ti -2.75 -2.38 10.41; Si 2.36 1.52 -10.73; Si -3.92 0.09 10.38; Si -2.53 1.52 -10.73; Si 1.07 5.48 9.79; Ti -0.22 -3.49 -10.84; Si 3.49 -1.04 -10.79; Si -1.55 -4.88 10.32; Ti 1.16 3.99 -10.84; Si -1.47 -5.64 -10.23; Si -0.15 0.41 -12.33; Si -1.46 -1.09 12.22; Si 2.24 1.39 12.09; Si -2.65 1.39 12.09; Si 0.95 -1.29 12.55; Ti -0.19 1.08 12.63; Ti -0.36 -3.55 12.17; Si 3.42 -1.09 12.22; Si 1.12 -2.21 -12.53; Ti 1.02 3.93 12.17; Ti -1.23 2.89 -12.50; Si -1.43 3.45 12.44; Si -3.94 -1.29 12.55; Ti 2.31 -0.02 -13.04; Si -3.77 -2.21 -12.53; Ti -2.57 -0.02 -13.04; Si -1.37 -2.41 -13.01; Si 1.25 2.37 -13.05; Si -2.81 -4.03 12.44; Ti -2.61 -4.59 -12.50; Si 0.01 5.08 -13.01; Si -0.13 -5.11 -13.05; Ti -1.57 -6.40 12.63; Si -1.52 -7.07 -12.33"}, "run_times": ["relaxations with the learned potential PET-MAD, which propose the guest's sites, 3 runs (96 to 144 atoms): 154 to 514 s each on 16 vCPUs (AMD EPYC).", "r²SCAN relaxation, 23 runs (96 to 145 atoms): 71 to 1,073 s each on 8 vCPUs (AMD EPYC, Intel Xeon).", "r²SCAN single point, with a search for lower electronic states, in the DFT code, 2 runs (96 to 97 atoms): 318 to 368 s each on 8 vCPUs (AMD EPYC).", "PBEsol stresses of the perfect crystal, for its lattice, in the DFT code (6 atoms): 76 s on 16 vCPUs (AMD EPYC).", "PBEsol single point, with a search for lower electronic states, in the DFT code, 2 runs (96 to 97 atoms): 182 to 226 s each on 8 vCPUs (AMD EPYC).", "RPBE stresses of the perfect crystal, for its lattice, in the DFT code (6 atoms): 59 s on 16 vCPUs (AMD EPYC).", "RPBE single point, with a search for lower electronic states, in the DFT code, 2 runs (96 to 97 atoms): 148 to 230 s each on 8 vCPUs (AMD EPYC).", "r²SCAN single point, with a search for lower electronic states, in the DFT code (144 atoms): 376 s on 16 vCPUs (AMD EPYC).", "r²SCAN single point, with a search for lower electronic states, in the DFT code, 9 runs (144 to 145 atoms): 32 to 66 s each on one H200.", "PBEsol single point, with a search for lower electronic states, in the DFT code, 4 runs (144 to 145 atoms): 20 to 37 s each on one H200.", "RPBE single point, with a search for lower electronic states, in the DFT code, 4 runs (144 to 145 atoms): 19 to 34 s each on one H200."]}